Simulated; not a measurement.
{"series": "Be in the voids of amorphous alloys that are about half Co", "what_changes": "the other metal", "about": "These values are gathered from the members' own records, and the series may have further members that aren't given here. A pair of members is compared in the methods that have both. The methods disagree on it if two put it in opposite orders, each by more than any stated margin, and it's otherwise too close to tell if one is within that margin. Signs are counted likewise. A percentage is null where the mean size is within the margin. Agreement between methods doesn't show that they're right.", "quantities": [{"quantity": "the mean solution energy of an extra atom that was put into a void, against its element, in eV", "methods_and_checks": ["Plane-wave PAW DFT, on paths that a learned potential proposed, in cells of 100 to 120 atoms that learned potentials quenched. The other methods are single points on them, and PBEsol's and RPBE's are scaled to their own volumes. This missed its check. In 16 scored cases in glasses of metals alone, the main method's mean barrier was on average 48% from the measured activation energy of diffusion (Hahn et al., 1987; Dörner and Mehrer, 1991; Sharma et al., 1994; Faupel et al., 2003; Rigoni et al., 2024), and too low in all, where our mark was 20%. So these single hops' barriers and rates shouldn't be taken for those of long-range diffusion. Changes between guests in one glass were off by a mean of 0.18 eV, or 65% of their measured size, and 8 of the 8 over 0.3 eV had the right sign. Ag's mean barrier in CuZr was 32% over a doubtful measurement that we had set aside beforehand. No solution energy was checked. Sites differ, so in nitrides and carbides a case's mean solution energy has a standard error of about 0.24 eV (34% of its typical size), and its mean barrier one of 0.23 eV (18%). In other hosts those are 0.16 eV (26%) and 0.18 eV (16%)."]}, {"quantity": "the mean barrier of the lowest single hop that was found from where it came to rest, in eV", "methods_and_checks": ["Plane-wave PAW DFT, on paths that a learned potential proposed, in cells of 100 to 120 atoms that learned potentials quenched. The other methods are single points on them, and PBEsol's and RPBE's are scaled to their own volumes. This missed its check. In 16 scored cases in glasses of metals alone, the main method's mean barrier was on average 48% from the measured activation energy of diffusion (Hahn et al., 1987; Dörner and Mehrer, 1991; Sharma et al., 1994; Faupel et al., 2003; Rigoni et al., 2024), and too low in all, where our mark was 20%. So these single hops' barriers and rates shouldn't be taken for those of long-range diffusion. Changes between guests in one glass were off by a mean of 0.18 eV, or 65% of their measured size, and 8 of the 8 over 0.3 eV had the right sign. Ag's mean barrier in CuZr was 32% over a doubtful measurement that we had set aside beforehand. No solution energy was checked. Sites differ, so in nitrides and carbides a case's mean solution energy has a standard error of about 0.24 eV (34% of its typical size), and its mean barrier one of 0.23 eV (18%). In other hosts those are 0.16 eV (26%) and 0.18 eV (16%)."], "members": [{"member": "amorphous Co₅₀Ti₅₀"}, {"member": "amorphous Co₅₀Zr₅₀"}, {"member": "amorphous Co₅₀Ta₅₀"}, {"member": "amorphous Co₅₅W₄₅"}]}, {"quantity": "the mean energy at that hop's top, against the guest's element, in eV", "methods_and_checks": ["Plane-wave PAW DFT, on paths that a learned potential proposed, in cells of 100 to 120 atoms that learned potentials quenched. The other methods are single points on them, and PBEsol's and RPBE's are scaled to their own volumes. This missed its check. In 16 scored cases in glasses of metals alone, the main method's mean barrier was on average 48% from the measured activation energy of diffusion (Hahn et al., 1987; Dörner and Mehrer, 1991; Sharma et al., 1994; Faupel et al., 2003; Rigoni et al., 2024), and too low in all, where our mark was 20%. So these single hops' barriers and rates shouldn't be taken for those of long-range diffusion. Changes between guests in one glass were off by a mean of 0.18 eV, or 65% of their measured size, and 8 of the 8 over 0.3 eV had the right sign. Ag's mean barrier in CuZr was 32% over a doubtful measurement that we had set aside beforehand. No solution energy was checked. Sites differ, so in nitrides and carbides a case's mean solution energy has a standard error of about 0.24 eV (34% of its typical size), and its mean barrier one of 0.23 eV (18%). In other hosts those are 0.16 eV (26%) and 0.18 eV (16%)."], "members": [{"member": "amorphous Co₅₀Ti₅₀"}, {"member": "amorphous Co₅₀Zr₅₀"}, {"member": "amorphous Co₅₀Ta₅₀"}, {"member": "amorphous Co₅₅W₄₅"}]}]}